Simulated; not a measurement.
{"formula": "Ti2RhIrAs2", "space_group": "Pm", "property": "point defect", "of": {"defect": "As vacancy", "site": ["As", "1b", 0.1239, 0.5, 0.875]}, "method": {"name": "r²SCAN supercell at one k-point, searched from several starting structures in PBEsol, corrected for its size, and set against HSE06's band edges", "program": "VASP 6.6.1, with our DFT code for the band edges and the permittivity, and pydefect 0.10.1 for the correction"}, "notes": ["The remaining notes are on the crystal's structure and ground state.", "The gap in r²SCAN is typically 20 to 30% too narrow, by our tests."], "caution": "Some of these results are doubtful; see the notes after them.", "values": {"host_band_gap_eV": 1.73, "stable_charges": [1, 0, -1, -2, -3], "further_charges_may_be_stable": true, "transition_levels": [{"charges": "+1/0", "above_valence_band_eV": 0.63, "below_conduction_band_eV": 1.1}, {"charges": "0/-1", "above_valence_band_eV": 0.88, "below_conduction_band_eV": 0.84}, {"charges": "-1/-2", "above_valence_band_eV": 0.99, "below_conduction_band_eV": 0.73}, {"charges": "-2/-3", "above_valence_band_eV": 1.28, "below_conduction_band_eV": 0.44}], "formation_energy_with_fermi_level_at_valence_band_top_eV": {"+1": 3.13, "0": 3.76, "-1": 4.64, "-2": 5.64, "-3": 6.92}, "formation_energy_with_fermi_level_in_mid_gap_eV": 3.76, "growth_for_these_energies": {"favours_the_defect": "most", "chemical_potentials_from_elements_at_0_K_eV": {"As": -0.99}, "in_equilibrium_with": ["solid Ti₃Rh₂IrAs₃ from our own calculations", "solid TiIr from OQMD"]}, "opposite_growth": {"chemical_potentials_from_elements_at_0_K_eV": {"As": -0.44}, "in_equilibrium_with": ["solid Ti₃Rh₂IrAs₃ from our own calculations", "solid TiAs from the Materials Project", "solid IrAs₂ from the Materials Project"], "adds_to_formation_energy_eV": 0.54}, "unpaired_electrons": {"+1": 0, "0": 1, "-1": null, "-2": 3, "-3": 2}, "capture_of_a_carrier": {"charge_before": -1, "captures": "hole", "zero_phonon_line_eV": 0.88, "relaxation_energy_eV": 0.1, "mean_phonon_energy_meV": null, "huang_rhys_factor": null, "classical_barrier_to_nonradiative_capture_eV": null, "emission_peak_if_radiative_eV": 0.78, "emission_width_at_300_K_eV": 0.17}}, "structure": {"cell": {"a": 7.2, "b": 4.158, "c": 13.784, "beta": 100.03}, "sites": [["Ti", "1a", 0, 0, 0], ["Ti", "1a", 0.2481, 0, 0.7498], ["Ti", "1a", 0.4985, 0, 0.5006], ["Ti", "1a", 0.7496, 0, 0.2486], ["Ti", "1b", 0.0017, 0.5, 0.5008], ["Ti", "1b", 0.2491, 0.5, 0.2484], ["Ti", "1b", 0.4999, 0.5, 0.0008], ["Ti", "1b", 0.7517, 0.5, 0.751], ["Rh", "1a", 0.187, 0, 0.5628], ["Rh", "1a", 0.6875, 0, 0.0615], ["Rh", "1a", 0.9373, 0, 0.8132], ["Rh", "1b", 0.1865, 0.5, 0.0616], ["Ir", "1a", 0.4375, 0, 0.3124], ["Ir", "1b", 0.4377, 0.5, 0.813], ["Ir", "1b", 0.688, 0.5, 0.5627], ["Ir", "1b", 0.9373, 0.5, 0.3127], ["As", "1a", 0.1251, 0, 0.3755], ["As", "1a", 0.3745, 0, 0.1239], ["As", "1a", 0.6256, 0, 0.8752], ["As", "1a", 0.8759, 0, 0.6259], ["As", "1b", 0.1239, 0.5, 0.875], ["As", "1b", 0.374, 0.5, 0.625], ["As", "1b", 0.6247, 0.5, 0.375], ["As", "1b", 0.8744, 0.5, 0.1241]], "relaxed_in": "r²SCAN", "starting_structure": "a calculated one from the Open Quantum Materials Database"}, "ground_state": {"method": "r²SCAN", "program": "our DFT code", "energy_above_hull_meV_per_atom": 0, "magnetic_order": "none"}, "notes_on_the_results": {"notes": ["Charges from +3 to −3 were calculated, in a supercell of 96 atoms whose images lie 11.0 Å apart. There, at one mean-value k-point, away from Γ, VASP relaxed 19 defect structures with PBEsol, and then, with r²SCAN, the best at each charge that the defect held. A relaxation stops, often at its first step in the second functional, once it is predicted to gain under 4 meV more in the first or 8 meV in the second, and that gain is counted. One that runs out of steps may have up to 50 meV left. The size correction (after Kumagai and Oba) uses a static permittivity of 24. Of three sites it is on the one that is lowest at a charge of +1, by 0.03 and 0.07 eV in PBEsol. Its other charges were started only there, and on another site its levels may differ. Of the eight sites that As has, only three were calculated.", "Aligned by the mean electrostatic potential, HSE06's valence-band top lies 0.23 eV below r²SCAN's, and its conduction-band bottom 0.38 eV above r²SCAN's, whose gap is 1.12 eV with the supercell's settings. These values leave out spin–orbit coupling, which narrows the ground state's gap by 0.10 eV. Unless it is said below, a deep level stays put while those edges move, so its depth changes by that edge's shift.", "At a charge of +1, its 3 nearest Rh (at first 2.54 Å away) move about 0.05 Å inwards, its nearest Ir (at first 2.55 Å away) moves by under 0.05 Å on average, and its 6 nearest Ti (at first 2.92 to 2.95 Å away) move about 0.05 Å outwards. At a charge of 0, with one unpaired electron and 76% of the atoms' spin on four Ti, its 3 nearest Rh (at first 2.54 Å away) move about 0.05 Å inwards, its nearest Ir (at first 2.55 Å away) moves about 0.05 Å outwards, and its 6 nearest Ti (at first 2.92 to 2.95 Å away) move by under 0.05 Å on average. At a charge of −1, with two unpaired electrons and 74% of the atoms' spin on five Ti, its 3 nearest Rh (at first 2.54 Å away) move by under 0.05 Å on average, its nearest Ir (at first 2.55 Å away) moves about 0.05 Å outwards, and its 6 nearest Ti (at first 2.92 to 2.95 Å away) move by under 0.05 Å on average. At a charge of −2, with three unpaired electrons and 83% of the atoms' spin on six Ti, its 3 nearest Rh (at first 2.54 Å away) move about 0.05 Å outwards, its nearest Ir (at first 2.55 Å away) moves about 0.05 Å outwards, and its 6 nearest Ti (at first 2.92 to 2.95 Å away) move about 0.05 Å inwards. At a charge of −3, with two unpaired electrons and 60% of the atoms' spin on three Ti, its 3 nearest Rh (at first 2.54 Å away) move about 0.05 Å outwards, its nearest Ir (at first 2.55 Å away) moves about 0.1 Å outwards, and its 6 nearest Ti (at first 2.92 to 2.95 Å away) move about 0.05 Å inwards.", "At a charge of −1 the defect can capture a hole from the valence-band top, which frees 0.88 eV. The atoms then move, by 1.8 amu^½ Å in mass-weighted distance, and give 0.10 eV to phonons, so the emission peaks at 0.78 eV. Of that relaxation, 0.02 eV is the correction for the cell's size, mostly for the ions' polarisation beyond it. The motion and its forces are only those within the cell. They relax too little within the cell for the phonons' energy to be told from noise, but by a classical estimate the band is 0.17 eV wide at half its height at 300 K. As it came, that energy is 23 meV, for a Huang–Rhys factor of 4.6, which is only for information. The two states' parabolas cross 1.5 eV up, which is the classical barrier to capture without light. Any error in HSE06's gap passes into these energies. With so little relaxation the barrier can't be told from noise either. In our tests in GaN, this method's emission peaks were 0.15 to 0.9 eV too low.", "The spin isn't settled, since with no unpaired electrons the charge of −1 lies only about 0.03 eV higher than with two.", "A separate search, for the crystal's doping limits, found this defect lower, with a formation energy at the valence-band top of 8.18 eV at a charge of −4, though perhaps on another site. So a stable charge or a level may be missing or wrong here.", "The charge −1 is stable by only 0.06 eV, which is within this method's error, so it may not be stable at all. Each charge's spin was chosen at a k-point that splits degenerate levels, and in PBEsol unless another came close there, so a higher one may be the true one."], "on_the_method": {"known_error": "This sort of defect wasn't checked systematically, but donors' levels deeper than 0.1 eV were 0.4 eV from measured ones on average, and anion vacancies' 0.6 eV; formation energies were 0.5 eV off for Schottky and Frenkel pairs, nearly all in halides, and a like calculation of neutral oxygen vacancies was 0.8 eV off."}}, "run_times": {"this_property": ["Our DFT code, r²SCAN single point (24 atoms, 30 k-points): 29 s on 4 vCPUs (AMD EPYC).", "Our DFT code, HSE06 single point with band energies (24 atoms, 40 k-points, bands at 4 k-points): 4.5 min on 32 vCPUs (AMD EPYC).", "Our DFT code, r²SCAN single point with band energies (24 atoms, 48 k-points, bands at 4 k-points): 16 s on 16 vCPUs (AMD EPYC).", "Our DFT code, r²SCAN DFPT Γ-point phonons, permittivity and Born charges with their ground state (24 atoms, 70 k-points, further k-points of its own for the field's response): 5.5 min on 16 vCPUs (AMD EPYC).", "pydefect, finite-size charge corrections, 23 runs: 2 to 3 s each on 4 vCPUs, summing to 50 s.", "Its runs, timed or not, include those on the perfect crystal, and any on an element, but not those behind its hull of competing phases."]}}